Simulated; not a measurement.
{"material": "amorphous SiO₂/largely crystalline HfO₂ with an oxide layer of 75% Po and 25% Dy", "family": "dipole layers between amorphous silica and largely crystalline hafnia", "design": {"dopant": "Dy", "codopant": "Po", "share": 75}, "added_cations_1e14_per_cm2": {"Dy": 1.81, "Po": 5.44}, "method": "Learned potentials made this structure. NEP89 quenched the two films, and PET-MAD relaxed them, and then, with every mass set to 25 u, melted the middle of the stack at 5000 K, held it at 3200 K for 4.5 ps, cooled it to 1400 K in 9 ps and then to 100 K, and relaxed it. r²SCAN in our DFT code at 500 eV (PAW, Γ point, dipole correction) then relaxed it for up to 12 steps, towards 0.12 eV/Å. Atoms tagged 0 stayed where the potentials put them, and those tagged 2 moved as one body. The undoped stacks' and crystalline oxides' values were calculated beforehand in our DFT code, with the same PAW files. A threshold shift is the vacuum step of a blank, which is the same stack with a layer of HfO₂, less this stack's. The learned potential is poor for open 4f shells, so it melted Y in place of Dy, and only the DFT relaxation tells the two apart. There Dy is trivalent, with its 4f electrons held in the core, so their levels are left out of the gap.", "check_against_measurements": "This method missed its check: for six elements, differences between mean shifts were 0.32 V off, where 0.25 was allowed and predicting no change gives 0.44. That supports a large change's direction, and not its size. The other quantities are unchecked. Measured with Dy alone, in other stacks: about −0.25 V from a 1 nm cap, of which an unknown share reached the interface (Van Elshocht et al., Journal of Vacuum Science and Technology B 27, 209, 2009). No measured shift was compared for Po.", "limits": "There is no silicon channel, gate metal or fixed charge, and the layer was put at the interface by hand. The potentials have no explicit long-range electrostatics. PET-MAD's energies favour large dipoles more than r²SCAN's do, so it probably exaggerates differences between layers. The slab's free faces can set its gap. The melt's height is fixed by an assumed volume for each oxide, which the added thickness mostly repeats.", "note": "This is one small glass. Its step scatters from glass to glass by 0.6 to 1.2 V, depending on the layer, so only the mean of many is a prediction. A state's shares are as our DFT code divides it among the atoms, and another division would give other shares.", "caution": "Some of these results are doubtful; see the notes after them.", "zero_of_the_shifts": "The blank only adds HfO₂ to HfO₂, which should shift nothing, yet its vacuum step lies 0.26 ± 0.05 V from that of the stack with no layer, for an unknown cause. So the zero of these shifts is unsure by about that much, and those from the blank were mostly more negative than the measured ones.", "threshold_shift_of_all_cells_V": {"mean": -0.756, "standard_error": 0.068, "cells": 127, "mean_from_the_stack_with_no_layer": -0.495}, "r2SCAN": {"vacuum_step_hafnia_less_silica_eV": -0.575, "slab_gap_eV": 3.42, "highest_filled_state_shares": {"O": 0.95, "Si": 0.0, "Hf": 0.05, "Po": 0.0, "Dy": 0.0}, "lowest_empty_state_shares": {"O": 0.48, "Si": 0.0, "Hf": 0.05, "Po": 0.46, "Dy": 0.0}, "threshold_shift_V": -1.321, "largest_force_left_eV_per_angstrom": 0.561, "dopants": {"Dy": {"effective_coordination_number": 5.81, "oxygen_bond_angstrom": 2.266, "share_of_its_oxygens_on_Si": 0.33, "share_of_its_oxygens_on_Hf": 0.83}, "Po": {"effective_coordination_number": 4.11, "oxygen_bond_angstrom": 2.127, "share_of_its_oxygens_on_Si": 0.29, "share_of_its_oxygens_on_Hf": 0.71}}, "Si_O_Si_bridges": 41, "oxygens_on_one_Si": 14, "O_O_bonds": 0}, "structure_from_the_learned_potentials": {"cell_angstrom": [10.5, 10.5, 30.0], "elements": "O O O O Si Si O Si Si Si Si O O Si O O O O Si O O O Si O O O Si Si O Si Si Si Si O O O O Si O O O Si O Si O O O O Si O O O O O O Si Si O Si O O O O O Si O O O O Si O O Hf O O O O O O O O O O O O O O Hf O Hf O Hf O O Hf O O O O O Hf Hf O Hf O O O O O Hf O Hf Hf Hf O Hf O Hf O Hf O O O O O O Hf Hf Hf O Hf O O O Hf Hf Hf O O O O Hf Hf O O O Po Dy Dy O O O O Po Po O O O O Po O O Po O O Po O", "tags": "11100110101111110100100100100100010101110111101110000011010011101010010111211112112221122211221212112121222222211222121212121112221211212112111211111111111111111111111", "positions_angstrom": [[2.246, 1.194, 10.448], [3.233, 2.525, 20.939], [2.989, 5.899, 20.876], [1.158, 9.436, 7.539], [10.282, 9.322, 8.345], [6.824, 3.186, 13.903], [5.65, 8.945, 12.73], [3.871, 9.848, 6.853], [1.892, 6.066, 19.672], [7.702, 5.45, 6.805], [3.516, 0.363, 9.745], [4.406, 7.151, 11.144], [1.024, 6.257, 10.825], [0.107, 2.31, 14.174], [4.228, 5.088, 16.768], [3.262, 1.986, 12.734], [6.388, 6.367, 6.606], [2.547, 7.508, 19.091], [8.786, 3.986, 9.198], [4.925, 8.612, 6.683], [10.321, 4.299, 9.552], [4.45, 1.598, 9.175], [5.206, 7.167, 7.366], [8.915, 0.053, 11.909], [5.641, 7.363, 8.931], [8.546, 9.056, 5.765], [0.056, 6.579, 12.102], [4.771, 2.083, 7.661], [7.656, 3.997, 6.07], [1.228, 4.805, 10.141], [1.164, 9.407, 5.927], [3.706, 4.853, 8.261], [9.131, 0.048, 6.168], [4.784, 4.987, 9.511], [3.899, 6.18, 7.326], [7.995, 3.742, 10.573], [9.299, 10.493, 7.798], [7.831, 4.971, 11.627], [7.721, 9.853, 14.161], [7.024, 1.748, 13.129], [9.624, 7.906, 7.885], [10.202, 9.602, 11.568], [2.744, 3.98, 14.373], [8.187, 0.603, 13.286], [4.046, 9.874, 10.917], [0.422, 7.996, 5.519], [2.0, 3.758, 11.109], [6.74, 6.025, 11.043], [5.424, 6.34, 10.161], [3.931, 3.467, 7.43], [6.352, 2.299, 7.529], [4.395, 0.877, 6.618], [0.125, 0.099, 5.462], [2.744, 9.601, 5.668], [0.661, 2.369, 12.642], [2.015, 2.249, 11.713], [9.46, 7.758, 6.249], [9.95, 8.079, 12.063], [7.792, 2.586, 6.876], [8.871, 6.288, 6.029], [7.406, 4.422, 13.046], [10.381, 3.611, 15.147], [9.243, 5.67, 11.896], [8.246, 1.367, 5.886], [4.334, 8.616, 11.894], [8.867, 2.793, 8.087], [0.934, 6.189, 13.393], [2.251, 5.004, 8.96], [7.91, 5.144, 8.41], [3.802, 2.758, 14.085], [3.472, 9.816, 8.441], [10.458, 9.522, 9.949], [2.094, 2.676, 19.257], [5.266, 7.315, 18.384], [1.432, 9.453, 24.536], [0.366, 6.142, 20.241], [8.651, 6.835, 15.61], [9.106, 4.332, 18.238], [6.245, 8.399, 15.926], [6.675, 5.955, 24.538], [0.538, 8.599, 14.862], [2.006, 4.813, 18.657], [1.747, 7.702, 22.719], [9.49, 9.458, 24.486], [9.486, 5.962, 24.493], [5.817, 2.123, 20.808], [2.992, 0.656, 19.067], [5.527, 0.705, 24.107], [4.277, 4.212, 22.526], [8.119, 5.958, 23.016], [8.345, 9.461, 20.903], [4.372, 7.682, 20.33], [4.277, 0.705, 22.521], [7.002, 4.207, 22.723], [6.868, 6.161, 19.068], [7.001, 0.706, 22.722], [1.389, 10.096, 17.119], [4.233, 5.965, 24.484], [8.322, 5.99, 20.72], [0.333, 9.466, 20.737], [5.531, 4.206, 24.11], [4.695, 0.561, 20.299], [7.001, 7.707, 22.725], [4.934, 3.814, 20.558], [1.75, 0.705, 22.718], [9.529, 0.706, 22.532], [9.489, 2.456, 24.487], [6.676, 9.457, 24.538], [1.747, 4.209, 22.713], [2.865, 9.454, 23.002], [4.234, 9.458, 24.476], [9.397, 0.649, 20.461], [1.646, 9.485, 19.281], [0.284, 0.704, 24.113], [9.528, 4.209, 22.533], [5.526, 7.706, 24.111], [0.157, 5.92, 16.704], [0.285, 4.205, 24.114], [9.238, 1.47, 14.156], [0.282, 7.704, 24.117], [3.101, 9.37, 20.841], [1.431, 5.951, 24.537], [0.475, 0.953, 19.143], [1.432, 2.458, 24.53], [6.453, 4.133, 19.137], [2.688, 6.558, 15.401], [8.871, 4.894, 16.298], [2.867, 5.956, 23.005], [8.117, 9.457, 23.015], [4.234, 2.457, 24.475], [9.462, 4.222, 20.238], [6.675, 2.456, 24.534], [8.342, 0.646, 18.72], [5.47, 0.598, 18.222], [8.119, 2.456, 23.013], [9.553, 7.828, 20.297], [2.866, 2.458, 23.0], [5.606, 9.281, 20.259], [8.568, 2.489, 20.861], [9.529, 7.703, 22.532], [8.136, 7.733, 18.772], [4.549, 7.227, 16.37], [10.135, 7.892, 16.512], [4.276, 7.705, 22.523], [0.619, 3.259, 20.367], [4.111, 3.231, 18.737], [7.211, 9.646, 17.945], [3.682, 0.482, 16.968], [1.849, 4.61, 16.407], [5.081, 6.701, 14.428], [8.965, 9.608, 16.704], [7.474, 3.444, 15.373], [3.992, 1.796, 15.336], [10.48, 1.052, 17.041], [3.084, 6.046, 13.512], [6.913, 5.443, 17.054], [0.116, 8.257, 18.519], [3.035, 8.276, 12.888], [1.063, 1.229, 14.992], [5.641, 3.709, 17.238], [3.6, 8.963, 16.253], [5.553, 5.994, 20.601], [1.98, 9.759, 14.215], [0.996, 10.141, 12.409], [1.645, 2.449, 17.261], [6.933, 7.922, 14.096], [5.224, 3.48, 13.829]]}, "structure_after_r2SCAN": {"cell_angstrom": [10.5, 10.5, 30.0], "elements": "O O O O Si Si O Si Si Si Si O O Si O O O O Si O O O Si O O O Si Si O Si Si Si Si O O O O Si O O O Si O Si O O O O Si O O O O O O Si Si O Si O O O O O Si O O O O Si O O Hf O O O O O O O O O O O O O O Hf O Hf O Hf O O Hf O O O O O Hf Hf O Hf O O O O O Hf O Hf Hf Hf O Hf O Hf O Hf O O O O O O Hf Hf Hf O Hf O O O Hf Hf Hf O O O O Hf Hf O O O Po Dy Dy O O O O Po Po O O O O Po O O Po O O Po O", "tags": "11100110101111110100100100100100010101110111101110000011010011101010010111211112112221122211221212112121222222211222121212121112221211212112111211111111111111111111111", "positions_angstrom": [[2.172, 1.144, 10.348], [2.893, 2.113, 20.734], [2.749, 5.43, 20.678], [1.158, 9.436, 7.539], [10.282, 9.322, 8.345], [6.665, 2.949, 13.808], [5.422, 8.892, 12.814], [3.871, 9.848, 6.853], [1.599, 5.66, 19.534], [7.702, 5.45, 6.805], [3.5, 0.351, 9.732], [4.348, 7.109, 11.119], [0.964, 6.197, 10.819], [-0.037, 2.07, 14.023], [3.853, 4.837, 16.7], [3.136, 1.829, 12.656], [6.388, 6.367, 6.606], [2.285, 7.084, 18.964], [8.786, 3.986, 9.198], [4.925, 8.612, 6.683], [10.315, 4.256, 9.556], [4.45, 1.598, 9.175], [5.206, 7.167, 7.366], [8.677, -0.166, 11.806], [5.641, 7.363, 8.931], [8.546, 9.056, 5.765], [-0.078, 6.455, 12.055], [4.771, 2.083, 7.661], [7.656, 3.997, 6.07], [1.222, 4.762, 10.129], [1.164, 9.407, 5.927], [3.706, 4.853, 8.261], [9.131, 0.048, 6.168], [4.787, 4.973, 9.497], [3.899, 6.18, 7.326], [7.92, 3.663, 10.511], [9.299, 10.493, 7.798], [7.725, 4.836, 11.612], [7.589, 9.656, 14.143], [6.815, 1.514, 13.036], [9.624, 7.906, 7.885], [10.021, 9.454, 11.512], [2.59, 3.835, 14.239], [7.984, 0.377, 13.197], [3.946, 9.834, 10.92], [0.422, 7.996, 5.519], [1.964, 3.701, 11.105], [6.676, 5.961, 11.079], [5.398, 6.334, 10.157], [3.931, 3.467, 7.43], [6.352, 2.299, 7.529], [4.395, 0.877, 6.618], [0.125, 0.099, 5.462], [2.744, 9.601, 5.668], [0.523, 2.21, 12.49], [1.915, 2.154, 11.63], [9.46, 7.758, 6.249], [9.759, 7.92, 11.946], [7.792, 2.586, 6.876], [8.871, 6.288, 6.029], [7.284, 4.201, 12.991], [10.231, 3.356, 14.994], [9.148, 5.492, 11.892], [8.246, 1.367, 5.886], [4.16, 8.553, 11.896], [8.867, 2.793, 8.087], [0.767, 6.064, 13.356], [2.251, 5.004, 8.96], [7.91, 5.144, 8.41], [3.645, 2.609, 13.998], [3.472, 9.816, 8.441], [10.416, 9.474, 9.937], [1.729, 2.29, 19.023], [5.066, 6.971, 18.288], [1.118, 9.048, 24.355], [0.1, 5.74, 20.157], [8.298, 6.576, 15.495], [8.582, 4.256, 18.222], [5.974, 8.23, 15.911], [6.361, 5.55, 24.358], [0.052, 8.345, 14.687], [1.635, 4.415, 18.51], [1.433, 7.298, 22.539], [9.176, 9.053, 24.306], [9.172, 5.557, 24.313], [5.44, 1.776, 20.621], [2.594, 0.285, 18.91], [5.213, 0.3, 23.927], [3.963, 3.808, 22.345], [7.805, 5.554, 22.836], [8.034, 9.07, 20.669], [4.117, 7.26, 20.158], [3.963, 0.3, 22.34], [6.688, 3.802, 22.542], [6.681, 5.711, 18.893], [6.687, 0.302, 22.542], [1.027, 9.715, 16.83], [3.919, 5.56, 24.304], [8.025, 5.603, 20.62], [0.048, 9.075, 20.561], [5.217, 3.802, 23.93], [4.264, 0.259, 20.185], [6.687, 7.302, 22.545], [4.56, 3.469, 20.352], [1.436, 0.3, 22.538], [9.215, 0.302, 22.352], [9.175, 2.052, 24.307], [6.362, 9.052, 24.358], [1.433, 3.804, 22.533], [2.551, 9.05, 22.822], [3.92, 9.053, 24.295], [9.062, 0.292, 20.273], [1.343, 9.069, 19.106], [-0.03, 0.3, 23.933], [9.214, 3.804, 22.353], [5.212, 7.301, 23.931], [-0.188, 5.595, 16.574], [-0.029, 3.801, 23.934], [9.08, 1.254, 13.991], [-0.032, 7.299, 23.937], [2.845, 8.982, 20.647], [1.117, 5.547, 24.356], [0.057, 0.462, 18.858], [1.118, 2.054, 24.35], [6.021, 3.739, 18.891], [2.418, 6.402, 15.334], [8.506, 4.657, 16.205], [2.553, 5.552, 22.825], [7.803, 9.052, 22.834], [3.92, 2.053, 24.294], [9.141, 3.841, 20.165], [6.361, 2.052, 24.354], [7.865, 0.372, 18.647], [5.097, 0.255, 18.012], [7.805, 2.052, 22.833], [9.26, 7.418, 20.132], [2.552, 2.053, 22.82], [5.337, 9.0, 19.984], [8.203, 2.119, 20.706], [9.215, 7.299, 22.352], [7.904, 7.285, 18.587], [4.303, 6.957, 16.329], [9.81, 7.601, 16.416], [3.962, 7.3, 22.342], [0.207, 2.727, 20.147], [3.749, 2.793, 18.496], [6.662, 9.343, 18.112], [3.244, 0.272, 16.814], [1.53, 4.306, 16.244], [4.836, 6.508, 14.357], [8.737, 9.326, 16.731], [7.309, 3.112, 15.285], [3.812, 1.671, 15.271], [10.018, 0.588, 16.847], [2.892, 5.921, 13.464], [6.528, 5.158, 16.826], [-0.11, 7.808, 18.379], [2.838, 8.144, 12.806], [0.902, 0.945, 14.789], [5.23, 3.418, 17.029], [3.362, 8.672, 16.434], [5.306, 5.613, 20.436], [1.587, 9.46, 14.206], [0.787, 9.98, 12.384], [1.355, 2.088, 17.074], [6.686, 7.784, 14.104], [5.08, 3.318, 13.758]]}, "notes_on_the_results": {"known_limit": "Where our DFT code holds a lanthanide's 4f shell in the core, it uses pslibrary's PAW files with an added f projector. That projector was set by agreement with VASP, so a repeat in VASP isn't wholly independent. "}, "run_times": ["melt and quench of 2 cells with the learned potential PET-MAD, 64 runs (167 atoms): 2,096 to 4,806 s each on 4 vCPUs (AMD EPYC, Intel Xeon).", "r²SCAN relaxation in our DFT code, 128 runs (167 atoms): 538 to 2,374 s each on 16 vCPUs (AMD EPYC, Intel Xeon).", "HSE06 single point in our DFT code, 4 runs (167 atoms): 766 to 1,958 s each on 16 vCPUs (AMD EPYC, Intel Xeon)."]}